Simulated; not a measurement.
{"formula": "Ta2N", "space_group": "P-31m", "property": "plasma frequency and Fermi velocity", "method": {"name": "r²SCAN", "program": "The DFT code and BoltzTraP2 26.3.1", "known_error": "In our tests on 28 metals, its plasma frequencies missed the measured ones by 13% in the median and were mostly too high, most of all in the magnets Fe and FeSn, at 1.7 and 2.6 times the measured."}, "notes": ["BoltzTraP2 interpolated the bands from 231 irreducible k-points. The sums over the Fermi surface are at 300 K, without spin–orbit coupling. The plasma frequency is Drude's, unscreened. All electrons are taken to have one mean free path λ, which isn't calculated. Correlations that make electrons heavier are left out."], "structure": {"cell": {"a": 5.292, "c": 4.928}, "sites": [["Ta", "6k", 0.3333, 0, 0.2466], ["N", "1a", 0, 0, 0], ["N", "2d", "1/3", "2/3", 0.5]], "relaxed_in": "r²SCAN", "starting_structure": "a calculated one from the Materials Project"}, "values": {"plasma_frequency_eV": 4.0, "rms_fermi_velocity_1e5_m_per_s": 5.28, "resistivity_times_mean_free_path_1e-16_ohm_m2": 16.7, "lowest_plasma_frequency_eV": 3.25, "highest_plasma_frequency_eV": 5.17, "resistivity_times_mean_free_path_along_best_axis_1e-16_ohm_m2": 10.3, "resistivity_times_mean_free_path_along_worst_axis_1e-16_ohm_m2": 24.1}, "ground_state": {"method": "r²SCAN", "program": "dft", "energy_above_hull_meV_per_atom": 0, "magnetic_order": "none"}, "notes_on_the_results": {"notes": ["The plasma frequency is 3.25 eV in the ab plane and 5.17 along c, with a root mean square of 4.00.", "The resistivity times λ is 24.1 × 10⁻¹⁶ Ω m² in the ab plane and 10.3 along c, with a harmonic mean of 16.7."]}, "run_times": {"this_property": ["r²SCAN single point with band energies (9 atoms, 8×8×8 k-mesh, bands at 95 k-points): 9 s on 4 vCPUs (AMD EPYC).", "r²SCAN single point with band energies, 2 runs (9 atoms, 8×8×8 k-mesh): 6 s (bands at 231 k-points) and 12 s (bands at 320 k-points) on 16 vCPUs.", "BoltzTraP2, band interpolation and Boltzmann transport, 2 runs (9 atoms, 4 bands): 4 s (95 irreducible k-points) and 5 s (231 irreducible k-points) on 4 vCPUs (AMD EPYC).", "Together these used 6.0 vCPU-minutes."]}}